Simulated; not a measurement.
{"formula": "ZrFeP", "space_group": "Pnma", "property": "shifts of the vibrations at Γ with pressure", "method": {"name": "harmonic modes at Γ, from force constants by displacements in r²SCAN, in cells with 2% less and more volume, with the shape and atoms relaxed, in the same magnetic order", "program": "The DFT code, with our own scripts for the modes and their slopes", "known_error": "In our only test on a metal, Sb, the slope was nearly twice the measured one, while in 14 insulators without moments, half of 62 measured slopes, all under 10 cm⁻¹ per GPa, were met within 0.4."}, "notes": ["A Grüneisen parameter is −d ln ν/d ln V, and a slope is that times the frequency over the bulk modulus, both at zero pressure and 0 K.", "In our tests, two codes' Grüneisen parameters differed by up to 0.15 for lines above 170 cm⁻¹, and mostly by up to 0.4 for those from 90 to 150, and none under 90 was compared. For a line near 90 cm⁻¹ that pressure softens fast, they were −5.9 and −4.4.", "In our tests on 20 non-magnetic metals in r²SCAN, 1.5 times the k-points along each axis changed the highest line's Grüneisen parameter by 3% or less in 18, and by 10 and 14% in the other two.", "The k-points can move a metal's low modes far: in our tests a denser mesh raised one by half in one metal, and made a large imaginary one real in another.", "The remaining notes are on the crystal's structure and ground state.", "r²SCAN puts the magnetic metals Cr, Fe and Co too low in energy beside many of their compounds, so one that has been made can seem unstable, most of all where that element is among its competing phases.", "r²SCAN can give a metal moments that are too large, or that the real one lacks, and can choose the wrong order."], "caution": "Some of these results are doubtful; see the notes after them.", "values": {"highest_mode_slope_cm-1_per_GPa": 3.1, "highest_mode_gruneisen_parameter": 1.3, "least_gruneisen_parameter_of_modes_from_50_cm-1": 1.2, "modes": [{"frequency_cm-1": 121, "symmetry": "Ag", "allowed_in": "Raman", "gruneisen_parameter": 3.6, "slope_cm-1_per_GPa": 2.8, "kinetic_energy_and_motion": "Zr 58%, Fe 24%, P 18%"}, {"frequency_cm-1": 132, "symmetry": "B1u", "allowed_in": "infrared", "gruneisen_parameter": 2.2, "slope_cm-1_per_GPa": 1.9, "kinetic_energy_and_motion": "Fe 63%, Zr 23%"}, {"frequency_cm-1": 141, "symmetry": "B1g", "allowed_in": "Raman", "gruneisen_parameter": 1.5, "slope_cm-1_per_GPa": 1.3, "kinetic_energy_and_motion": "Zr 84%"}, {"frequency_cm-1": 141, "symmetry": "Au", "allowed_in": "neither Raman nor infrared", "gruneisen_parameter": 2.0, "slope_cm-1_per_GPa": 1.8, "kinetic_energy_and_motion": "Fe 93%"}, {"frequency_cm-1": 142, "symmetry": "B2g", "allowed_in": "Raman", "gruneisen_parameter": 2.2, "slope_cm-1_per_GPa": 2.0, "kinetic_energy_and_motion": "Zr 52%, Fe 33%, P 16%"}, {"frequency_cm-1": 156, "symmetry": "B3u", "allowed_in": "infrared", "gruneisen_parameter": 1.9, "slope_cm-1_per_GPa": 1.9, "kinetic_energy_and_motion": "Zr 54%, Fe 46%"}, {"frequency_cm-1": 160, "symmetry": "Ag", "allowed_in": "Raman", "gruneisen_parameter": 1.6, "slope_cm-1_per_GPa": 1.6, "kinetic_energy_and_motion": "Zr 70%, P 20%"}, {"frequency_cm-1": 165, "symmetry": "B1g", "allowed_in": "Raman", "gruneisen_parameter": 2.0, "slope_cm-1_per_GPa": 2.1, "kinetic_energy_and_motion": "Fe 89%"}, {"frequency_cm-1": 175, "symmetry": "B3g", "allowed_in": "Raman", "gruneisen_parameter": 1.75, "slope_cm-1_per_GPa": 2.0, "kinetic_energy_and_motion": "Fe 91%"}, {"frequency_cm-1": 180, "symmetry": "Au", "allowed_in": "neither Raman nor infrared", "gruneisen_parameter": 1.61, "slope_cm-1_per_GPa": 1.9, "kinetic_energy_and_motion": "Zr 100%"}, {"frequency_cm-1": 180, "symmetry": "B2u", "allowed_in": "infrared", "gruneisen_parameter": 1.88, "slope_cm-1_per_GPa": 2.2, "kinetic_energy_and_motion": "Fe 65%, Zr 35%"}, {"frequency_cm-1": 185, "symmetry": "B3u", "allowed_in": "infrared", "gruneisen_parameter": 1.87, "slope_cm-1_per_GPa": 2.2, "kinetic_energy_and_motion": "Zr 47%, Fe 44%"}, {"frequency_cm-1": 194, "symmetry": "B3g", "allowed_in": "Raman", "gruneisen_parameter": 1.55, "slope_cm-1_per_GPa": 1.9, "kinetic_energy_and_motion": "Zr 97%"}, {"frequency_cm-1": 203, "symmetry": "B1u", "allowed_in": "infrared", "gruneisen_parameter": 1.75, "slope_cm-1_per_GPa": 2.3, "kinetic_energy_and_motion": "Zr 50%, Fe 45%"}, {"frequency_cm-1": 211, "symmetry": "B3u", "allowed_in": "infrared", "gruneisen_parameter": 2.15, "slope_cm-1_per_GPa": 2.9, "kinetic_energy_and_motion": "Fe 59%, Zr 33%"}, {"frequency_cm-1": 211, "symmetry": "B2g", "allowed_in": "Raman", "gruneisen_parameter": 1.78, "slope_cm-1_per_GPa": 2.4, "kinetic_energy_and_motion": "Fe 58%, Zr 38%"}, {"frequency_cm-1": 216, "symmetry": "B2g", "allowed_in": "Raman", "gruneisen_parameter": 1.77, "slope_cm-1_per_GPa": 2.5, "kinetic_energy_and_motion": "Zr 87%"}, {"frequency_cm-1": 218, "symmetry": "Ag", "allowed_in": "Raman", "gruneisen_parameter": 1.54, "slope_cm-1_per_GPa": 2.2, "kinetic_energy_and_motion": "Fe 54%, Zr 43%"}, {"frequency_cm-1": 230, "symmetry": "Ag", "allowed_in": "Raman", "gruneisen_parameter": 1.55, "slope_cm-1_per_GPa": 2.3, "kinetic_energy_and_motion": "Fe 91%"}, {"frequency_cm-1": 233, "symmetry": "B2g", "allowed_in": "Raman", "gruneisen_parameter": 1.5, "slope_cm-1_per_GPa": 2.2, "kinetic_energy_and_motion": "Fe 91%"}, {"frequency_cm-1": 235, "symmetry": "B1u", "allowed_in": "infrared", "gruneisen_parameter": 1.7, "slope_cm-1_per_GPa": 2.6, "kinetic_energy_and_motion": "Zr 64%, Fe 32%"}, {"frequency_cm-1": 304, "symmetry": "B2g", "allowed_in": "Raman", "gruneisen_parameter": 1.9, "slope_cm-1_per_GPa": 3.7, "kinetic_energy_and_motion": "P 82%, Zr 17%; stretches Fe–P"}, {"frequency_cm-1": 304, "symmetry": "B3u", "allowed_in": "infrared", "gruneisen_parameter": 1.72, "slope_cm-1_per_GPa": 3.4, "kinetic_energy_and_motion": "P 85%; stretches Fe–P"}, {"frequency_cm-1": 318, "symmetry": "B1u", "allowed_in": "infrared", "gruneisen_parameter": 1.81, "slope_cm-1_per_GPa": 3.7, "kinetic_energy_and_motion": "P 72%, Fe 24%; stretches Fe–P"}, {"frequency_cm-1": 326, "symmetry": "Ag", "allowed_in": "Raman", "gruneisen_parameter": 1.68, "slope_cm-1_per_GPa": 3.5, "kinetic_energy_and_motion": "P 77%, Fe 16%; stretches Fe–P"}, {"frequency_cm-1": 333, "symmetry": "B3g", "allowed_in": "Raman", "gruneisen_parameter": 1.73, "slope_cm-1_per_GPa": 3.7, "kinetic_energy_and_motion": "P 94%; stretches Fe–P"}, {"frequency_cm-1": 343, "symmetry": "Au", "allowed_in": "neither Raman nor infrared", "gruneisen_parameter": 1.69, "slope_cm-1_per_GPa": 3.7, "kinetic_energy_and_motion": "P 92%; stretches Fe–P"}, {"frequency_cm-1": 351, "symmetry": "B2u", "allowed_in": "infrared", "gruneisen_parameter": 1.78, "slope_cm-1_per_GPa": 4.0, "kinetic_energy_and_motion": "P 82%; stretches Fe–P"}, {"frequency_cm-1": 356, "symmetry": "Ag", "allowed_in": "Raman", "gruneisen_parameter": 1.5, "slope_cm-1_per_GPa": 3.4, "kinetic_energy_and_motion": "P 81%"}, {"frequency_cm-1": 361, "symmetry": "B1g", "allowed_in": "Raman", "gruneisen_parameter": 1.71, "slope_cm-1_per_GPa": 4.0, "kinetic_energy_and_motion": "P 78%, Zr 15%; stretches Fe–P"}, {"frequency_cm-1": 361, "symmetry": "B2g", "allowed_in": "Raman", "gruneisen_parameter": 1.2, "slope_cm-1_per_GPa": 2.8, "kinetic_energy_and_motion": "P 94%; stretches Fe–P"}, {"frequency_cm-1": 363, "symmetry": "B3u", "allowed_in": "infrared", "gruneisen_parameter": 1.47, "slope_cm-1_per_GPa": 3.4, "kinetic_energy_and_motion": "P 80%; stretches Fe–P"}, {"frequency_cm-1": 378, "symmetry": "B1u", "allowed_in": "infrared", "gruneisen_parameter": 1.3, "slope_cm-1_per_GPa": 3.1, "kinetic_energy_and_motion": "P 88%; stretches Fe–P"}], "bulk_modulus_GPa": 156, "percent_change_of_axes_for_1_percent_of_volume": {"a": 0.28, "b": 0.26, "c": 0.45}}, "structure": {"cell": {"a": 6.412, "b": 3.598, "c": 7.571}, "sites": [["Zr", "4c", 0.0304, 0.25, 0.173], ["Fe", "4c", 0.1326, 0.25, 0.5625], ["P", "4c", 0.2699, 0.25, 0.8754]], "relaxed_in": "r²SCAN", "starting_structure": "a calculated one from the Materials Project"}, "ground_state": {"method": "r²SCAN", "program": "dft", "energy_above_hull_meV_per_atom": 22, "magnetic_order": "antiferromagnetic"}, "notes_on_the_results": {"notes": ["If it's really a metal, free electrons largely hide the infrared lines.", "A separate calculation of its harmonic spectrum, by frozen waves, found no imaginary mode at its own wavevectors."]}, "run_times": {"this_property": ["r²SCAN relaxation in a fixed cell, 6 runs (12 atoms, 500 k-points, spin-polarised): from 32 s (2 steps) to 54 s (4 steps) on 16 vCPUs (AMD EPYC), summing to 4.1 min.", "r²SCAN finite-difference Γ-point phonons with their ground state, 3 runs (12 atoms, 500 k-points, spin-polarised): 23 to 24 min each on 16 vCPUs (AMD EPYC), summing to 71 min.", "Together these used 20 vCPU-hours."]}}